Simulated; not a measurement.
{"formula": "PbCdF6", "space_group": "P-31c", "property": "effective masses", "method": {"name": "r²SCAN without spin–orbit coupling or phonons, as the bare bands' conductivity masses, averaged over each edge's carriers at 300 K", "program": "The DFT code and BoltzTraP2 26.3.1", "known_error": "We have no test on bands as narrow as its holes', whose masses depend strongly on the functional, and whose real carriers often hop as small polarons, while in our tests the electrons' masses of 12 semiconductors were 8% off HSE06's."}, "notes": ["A carrier's mass is the harmonic mean over directions.", "The distance to the next band is the least at one k-point, among the states within 0.1 eV of the edge.", "The remaining notes are on the crystal's structure and ground state.", "The gap of a halide in r²SCAN is typically 25 to 35% too narrow, by our tests."], "structure": {"cell": {"a": 5.277, "c": 10.286}, "sites": [["Pb", "2c", "1/3", "2/3", 0.25], ["Cd", "2b", 0, 0, 0], ["F", "12i", 0.0201, 0.3452, 0.1306]], "relaxed_in": "r²SCAN", "starting_structure": "a calculated one from the Alexandria database"}, "values": {"electron_mass_mₑ": 0.62, "electron_masses_by_direction_mₑ": {"in the ab plane": 0.65, "along c": 0.57}, "electron_density_of_states_mass_mₑ": 0.61, "effective_density_of_conduction_states_at_300_K_per_cm3": 1.2e+19, "conduction_bottom_at": "Γ", "distance_to_the_next_conduction_band_eV": 0.93, "hole_mass_mₑ": 3.1, "hole_masses_by_direction_mₑ": {"in the ab plane": 3.8, "along c": 2.3}, "hole_density_of_states_mass_mₑ": 9.2, "effective_density_of_valence_states_at_300_K_per_cm3": 7e+20, "valence_top_at": "Γ", "distance_to_the_next_valence_band_eV": 0.0}, "ground_state": {"method": "r²SCAN", "program": "dft", "energy_above_hull_meV_per_atom": 0, "magnetic_order": "none"}, "notes_on_the_results": {"notes": ["Two bands meet at the valence top, to within 5 meV."]}, "run_times": {"this_property": ["r²SCAN single point with band energies (16 atoms, 48 k-points, bands at 35 k-points): 21 s on 4 vCPUs (Intel Xeon).", "r²SCAN single point with band energies, 4 runs (16 atoms, 48 k-points): from 17 s (bands at 320 k-points) to 26 s (bands at 205 k-points) on 16 vCPUs (Intel Xeon), summing to 92 s.", "BoltzTraP2, band interpolation and Boltzmann transport (16 atoms, 5 bands, 478 irreducible k-points): 4 s on 4 vCPUs (AMD EPYC).", "Together these used 26 vCPU-minutes."]}}